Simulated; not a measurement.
{"formula": "BeTe", "space_group": "F-43m", "property": "the elastic constants, and the bulk, shear and Young's moduli, in a hybrid", "method": {"name": "small strains in a hybrid, starting from the crystal as relaxed in HSEsol", "program": "dft", "run_in": "HSEsol", "as_run": ["The DFT code strained the relaxed crystal in HSEsol. Its stresses are corrected for a coarse k-mesh by runs of r²SCAN."], "in_general": "The crystal is strained slightly along each independent direction, in the hybrid that relaxed it and its own magnetic order. Each cell's atoms are relaxed on a coarse k-mesh, and r²SCAN's change of stress on a fine one corrects for that, except in a magnetic or correlated insulator, or where a strain nearly closes r²SCAN's gap. The moduli are Hill's means at 0 K. The DFT code relaxes the crystal and each strained cell's atoms, and gives the stresses. Our own scripts combine them and fit the constants."}, "notes": ["The DFT code strained the relaxed crystal in HSEsol. Its stresses are corrected for a coarse k-mesh by runs of r²SCAN."], "structure": {"cell": {"a": 5.6}, "sites": [["Be", "4a", 0, 0, 0], ["Te", "4c", 0.25, 0.25, 0.25]], "relaxed_in": "HSEsol", "starting_structure": "a calculated one from the Materials Project"}, "values": {"bulk_modulus_in_GPa": 63, "shear_modulus_in_GPa": 44, "Young's_modulus_in_GPa": 107}, "notes_on_the_results": {"notes": ["Elastic constants in GPa (atoms relaxed under strains of about 1%): C₁₁ = 106, C₁₂ = 40.9, C₄₄ = 54.4.", "A polycrystal, by Hill's mean: bulk modulus 62.6 GPa, shear modulus 44.2 GPa, Young's modulus 107 GPa, Poisson's ratio 0.21.", "Held at the hybrid's lattice and not its own, and with its atoms relaxed, r²SCAN gives a bulk modulus of 66.8 GPa and a shear modulus of 44.6 GPa."]}, "run_times": {"this_calculation": ["r²SCAN relaxation in a fixed cell for the elastic constants, 3 runs (2 atoms, 432 k-points): from 2 s (1 step) to 6 s (3 steps) on 4 vCPUs (AMD EPYC), summing to 14 s.", "HSEsol relaxation in a fixed cell for the elastic constants, 2 runs (2 atoms, 5×5×5 k-mesh, 2 steps): 9 to 11 s each on 16 vCPUs (AMD EPYC).", "r²SCAN single point for the elastic constants, 4 runs (2 atoms): from 1 s (5×5×5 k-mesh) to 2 s (432 k-points) on 4 vCPUs (AMD EPYC), summing to 6 s.", "Together these used 6.7 vCPU-minutes."]}}